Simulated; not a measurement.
{"formula": "TaRh3", "space_group": "Pm-3m", "property": "relaxed structure and ground state", "method": {"name": "vdW-DF-cx", "program": "VASP 6.6.1", "in_general": "The crystal is relaxed with density functional theory in VASP, a plane-wave PAW code, using vdW-DF-cx, a nonlocal van der Waals functional, with spin. DFT starts from a learned potential's guess (PET-MAD or PET-OMat) where that lies near the starting structure, and from the starting structure too where the guess goes far. A few collinear magnetic orders are tried wherever a moment survives, and the relaxation keeps the starting symmetry unless such an order lowers it. All this is at 0 K, for perfectly ordered crystals, without zero-point energy, spin–orbit coupling or a Hubbard U. VASP gives the energies, forces and stresses, and our own optimiser moves the atoms and the cell, with the stress corrected for the finite cutoff."}, "structure": {"cell": {"a": 3.852}, "sites": [["Ta", "1a", 0, 0, 0], ["Rh", "3c", 0, 0.5, 0.5]], "relaxed_in": "vdW-DF-cx", "starting_structure": "a measured one from the Crystallography Open Database", "before_relaxation": {"space_group": "Pm-3m", "cell": {"a": 3.86}, "sites": [["Ta", "1a", 0, 0, 0], ["Rh", "3c", 0, 0.5, 0.5]]}}, "values": {"volume_Å3_per_atom": 14.29, "density_g_per_cm3": 14.23, "formation_energy_eV_per_atom": -0.621, "band_gap_eV": 0.0, "magnetic_order": "none"}, "measured": ["Measured at an unlisted temperature: a = 3.860 Å (Transactions of the American Institute of Mining, Metallurgical and Petroleum Engineers 215, 976, 1959; COD 1537859). The relaxed volume is 0.6% smaller."], "notes_on_the_results": {"notes": ["Relaxed TaRh₃: space group Pm-3m, 4 atoms in the primitive cell, 14.29 Å³ per atom, 14.23 g/cm³", "Neighbours: Ta has 12 Rh at 2.72 Å [cuboctahedron]. Rh has 4 Ta at 2.72 Å and 8 Rh at 2.72 Å [cuboctahedron]. The shortest Ta–Ta distance is 3.85 Å.", "Formation energy: −0.621 eV per atom, from bcc Ta (space group Im-3m) and fcc Rh (space group Fm-3m).", "Magnetism: no moments. No lower state came from starting with parallel spins.", "Band gap (vdW-DF-cx): none, so it is a metal. The density of states at the Fermi level, averaged over about 0.1 eV, is 0.50 per eV per atom."]}, "run_times": {"this_calculation": ["VASP, vdW-DF-cx single point, 3 runs (4 atoms, light settings): from 20 s (500 k-points) to 36 s (500 k-points, spin-polarised) on 16 vCPUs, summing to 82 s.", "The learned potential PET-OMat, finite-difference Hessian to precondition DFT's relaxation, 2 runs (4 atoms): 6 to 7 s each on 4 vCPUs (AMD EPYC).", "VASP, vdW-DF-cx relaxation, 2 runs (4 atoms, 3 steps): 55 s (500 k-points) and 68 s (2,048 k-points) on 16 vCPUs (AMD EPYC).", "VASP, vdW-DF-cx single point with band energies (4 atoms, 686 k-points, bands at 85 k-points): 45 s on 16 vCPUs (Intel Xeon).", "Together these used 68 vCPU-minutes."]}}